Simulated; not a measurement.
{"formula": "BaMn2Bi2", "space_group": "I4/mmm", "property": "surface energy and band edges", "of": {"face": "(1 0 1)", "termination": "half a plane of Ba, with Mn at 1.07 Å beneath it as cut"}, "method": {"name": "r²SCAN+rVV10 on a slab, with HSE06 for the band edges that are marked so", "program": "dft", "known_error": "Magnets with a gap are untested, and on ten faces of other crystals ionisation energies were on average 0.8 eV too low in r²SCAN and 0.4 eV off in HSE06, and up to 1.7 and 1.1 too low."}, "notes": ["The slab was started in the crystal's magnetic order, and no other was tried at the face.", "The moments are sizes, for each element's outermost atoms, however deep those lie. Each is within a sphere whose radius is about 0.4 of its atom's shortest bond, so a change in that bond at the face changes the value by that alone.", "The cut leaves half of one plane on each side, and a face that ends in a whole plane can have very different values.", "The slab's atoms weren't shaken in DFT, so any distortion that orders the orbitals at the face may have been missed. In our tests with a U on six faces whose ions have a choice of orbitals, shaking lowered two surface energies, by 12 and 23%.", "The slab is bare and stoichiometric. A learned potential (PET-OMat) chose its cut and starting positions, from which r²SCAN+rVV10 relaxed it, with its middle held. A reconstruction may have been missed.", "The remaining notes are on the crystal's structure and ground state.", "The ground state's two gaps alone don't show whether spin–orbit coupling has inverted the bands.", "Without spin–orbit coupling, the gap in r²SCAN+rVV10 of a compound of Pb, Bi or Po can be far wider than the real one, as it is in PbTe and Bi₂Te₃.", "With spin–orbit coupling a gap in r²SCAN+rVV10 is usually too narrow, unless the bands are inverted, so it needn't be nearer the real one than the gap without.", "r²SCAN+rVV10 can choose the wrong magnetic order, or give one to a crystal that really has none."], "caution": "Some of these results are doubtful; see the notes after them.", "values": {"surface_energy_J_per_m2": 0.79, "ionisation_energy_eV": 2.63, "electron_affinity_eV": 2.21, "ionisation_energy_hse06_eV": 2.71, "electron_affinity_hse06_eV": 2.03, "gap_at_face_eV": 0.42, "tensile_surface_stress_averaged_over_directions_N_per_m": -0.2, "outer_atoms_move_out_from_slab_middle_A": {"Ba": -0.44}, "moment_within_spheres_of_topmost_atoms_μB": {"Mn": 4.25}, "their_moment_within_spheres_in_the_crystal_μB": {"Mn": 4.25}}, "structure": {"cell": {"a": 4.479, "c": 14.611}, "sites": [["Ba", "2a", 0, 0, 0], ["Mn", "4d", 0, 0.5, 0.25], ["Bi", "4e", 0, 0, 0.3679]], "relaxed_in": "r²SCAN+rVV10", "starting_structure": "a calculated one from the Materials Project", "slab": {"atoms": 60, "thickness_A": 25.7, "surface_cell": {"a": 7.96, "b": 8.96, "gamma": 73.7}}}, "ground_state": {"method": "r²SCAN+rVV10", "program": "dft", "energy_above_hull_meV_per_atom": 0, "magnetic_order": "antiferromagnetic"}, "notes_on_the_results": {"notes": ["The cut breaks 11.7 Ba–Bi (3.71 Å) and 5.8 Mn–Bi (2.83 Å) bonds per nm², besides 5.8 Mn–Mn (3.17 Å) contacts, for the two new faces together.", "The values leave out spin–orbit coupling, which takes the crystal's gap from 0.42 to 0.20 eV, and can move both band edges. If it inverts the bands, the real face may have states that cross the gap.", "Another cut of this face gives 0.75 J/m²."]}, "run_times": {"this_property": ["The learned potential PET-OMat, first guess at the structure, which DFT may not use (5 atoms): 10 s on 4 vCPUs (AMD EPYC).", "The learned potential PET-OMat, screening and relaxations of candidate slabs, 3 runs (at most 96 atoms): from 40 s (1 face) to 2.6 min (13 faces) on 16 vCPUs, summing to 4.0 min.", "r²SCAN+rVV10 relaxation in a fixed cell, 8 runs (spin-polarised, cell with vacuum): from 37 s (20 atoms, 16 k-points, 6 steps) to 4.0 min (60 atoms, 9 k-points, 6 steps) on 16 vCPUs (AMD EPYC), summing to 12 min.", "r²SCAN+rVV10 single point, 13 runs (spin-polarised): from 11 s (10 atoms, 5×5×5 k-mesh) to 3.4 min (60 atoms, 16 k-points, cell with vacuum) on 16 vCPUs (AMD EPYC), summing to 12 min.", "r²SCAN+rVV10 single point, 3 runs (spin-polarised): from 40 s (5 atoms, 224 k-points) to 41 s (20 atoms, 9 k-points, cell with vacuum) on 4 vCPUs (AMD EPYC), summing to 2.0 min.", "r²SCAN+rVV10 single point with band energies, 4 runs (spin-polarised, cell with vacuum): from 69 s (30 atoms, 25 k-points, bands at 16 k-points) to 8.9 min (60 atoms, 16 k-points, bands at 20 k-points) on 16 vCPUs (AMD EPYC), summing to 15 min.", "r²SCAN+rVV10 single point with band energies, 2 runs (5 atoms, bands at 1 k-point, spin-polarised): 10 s (75 k-points) and 14 s (147 k-points) on 4 vCPUs (AMD EPYC).", "HSE06 single point with band energies (5 atoms, 75 k-points, bands at 6 k-points, spin-polarised): 34 s on 16 vCPUs (AMD EPYC).", "HSE06 single point (5 atoms, 75 k-points, spin-polarised): 37 s on 16 vCPUs (AMD EPYC).", "HSE06 single point, 4 runs (spin-polarised, cell with vacuum): from 2.0 min (20 atoms, 9 k-points) to 6.4 min (40 atoms, 6 k-points) on 16 vCPUs (AMD EPYC), summing to 14 min.", "Together these used 16 vCPU-hours.", "These runs were for 4 cuts of its faces together."]}}